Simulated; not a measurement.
{"formula": "Zr6PtSi2", "space_group": "P-62m", "property": "Bader charges", "method": {"name": "r²SCAN, with Bader's analysis of the density", "program": "our DFT code", "known_error": "In our tests on over 100 crystals, our DFT code's and VASP's mean charges of an element differed by 0.01 e in the median, and by about 0.3 e at most, in perchlorates, where our DFT code's match a calculation with all the electrons."}, "notes": ["Sites are numbered by element in the order of the structure's list, and are given only where an element's atoms differ by 0.05 e or more.", "A Bader charge is not an oxidation state: in a salt it's usually smaller, and in an alloy it also counts how the atoms share the space.", "Our own script averages the atoms' charges, and gives any maximum of the density on a bond between two like atoms of a non-metal or metalloid to those atoms.", "Electrons between the atoms, as in an electride, count as an atom's unless the density has a maximum there.", "The values leave out spin–orbit coupling."], "values": {"mean_charges_e": {"Zr": 1.09, "Pt": -2.55, "Si": -2.0}, "charges_of_unlike_sites_e": {"Zr1": 1.06, "Zr2": 1.12}, "mean_basin_volumes_Å3": {"Zr": 17.0, "Pt": 27.4, "Si": 25.7}}, "structure": {"cell": {"a": 7.583, "c": 3.623}, "sites": [["Zr", "3f", 0.4122, 0, 0], ["Zr", "3g", 0.7361, 0, 0.5], ["Pt", "1a", 0, 0, 0], ["Si", "2d", "1/3", "2/3", 0.5]], "relaxed_in": "r²SCAN", "starting_structure": "a calculated one from the Alexandria database"}, "ground_state": {"method": "r²SCAN", "program": "our DFT code", "energy_above_hull_meV_per_atom": 78, "magnetic_order": "none"}, "run_times": {"this_property": ["Our DFT code, r²SCAN single point with Bader charges (9 atoms, 686 k-points): 34 s on 4 vCPUs (AMD EPYC)."]}}